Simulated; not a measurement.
{"formula": "Nb6MoSn", "space_group": "Pm-3", "property": "electric field gradients and quadrupole couplings", "method": {"name": "r²SCAN", "program": "dft", "known_error": "In our tests on 74 crystals, 83 quadrupole couplings of various elements lay typically 10% from the measured ones, and within 25% four times in five, though small ones can be far off."}, "notes": ["The gradients are for atoms at rest. Vzz is the tensor's principal value of largest size. A coupling is the size of eQVzz/h, for the isotope's tabulated quadrupole moment Q (Stone, IAEA, INDC(NDS)-0833, 2021).", "Spin–orbit coupling is left out, which can move the gradients at and beside Sn. In our tests it moved some heavy elements' by next to nothing, and Bi's in Bi₂Se₃ by over half."], "caution": "Some of these results are doubtful; see the notes after them.", "structure": {"cell": {"a": 5.252}, "sites": [["Nb", "6f", 0.2402, 0, 0.5], ["Mo", "1a", 0, 0, 0], ["Sn", "1b", 0.5, 0.5, 0.5]], "relaxed_in": "r²SCAN", "starting_structure": "a calculated one from the Alexandria database"}, "values": {"sites": {"Nb": {"Vzz_1e21_V_per_m2": -11.1, "asymmetry": 0.82, "Vzz_axis": "along ⟨100⟩", "isotope": "93Nb", "quadrupole_coupling_size_MHz": 85.8, "highest_NQR_line_MHz": 13.5}, "Mo": {"Vzz_1e21_V_per_m2": 0.0}, "Sn": {"Vzz_1e21_V_per_m2": 0.0}}}, "ground_state": {"method": "r²SCAN", "program": "dft", "energy_above_hull_meV_per_atom": 23, "magnetic_order": "none"}, "notes_on_the_results": {"notes": ["By Löwdin's projections, Nb's d orbitals hold 4.36 electrons, and dxy + dx²−y² − (dxz + dyz)/2 − dz² is +0.03, with z along the axis of Vzz. These counts move charge from anions to cations, so they compare only between sites with like neighbours, and to about 0.03 electron. A positive imbalance makes Vzz more positive, but uneven p orbitals, which aren't counted, often outweigh it.", "Where the asymmetry is near 1, Vzz's sign and axis say little."]}, "run_times": {"this_property": ["r²SCAN single point with electric field gradients (8 atoms, 2,662 k-points): 8 s on 16 vCPUs (AMD EPYC).", "r²SCAN single point with electric field gradients (8 atoms, 1,372 k-points): 17 s on 4 vCPUs (AMD EPYC).", "r²SCAN single point (8 atoms, 686 k-points): 11 s on 4 vCPUs (AMD EPYC).", "Together these used 4.0 vCPU-minutes."]}}